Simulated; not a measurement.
{"formula": "Ba2NbO3N", "space_group": "Cmcm", "property": "band gap under pressure", "method": {"name": "r²SCAN, from cells of slightly less and more volume with the shape and atoms relaxed, at 0 K", "program": "dft", "known_error": "In our tests of r²SCAN on nine mostly stiff crystals without moments, the gap's dE/d ln V was on average 1.0 eV from the measured one and its dE/dP 7 meV per GPa, though a soft crystal's error per GPa can be many times that."}, "caution": "Some of these results are doubtful; see the notes after them.", "values": {"gap_slope_with_pressure_meV_per_GPa": -6.1, "gap_slope_with_log_volume_eV": 0.69, "least_direct_gap_slope_with_log_volume_eV": 0.69, "hydrostatic_bulk_modulus_GPa": 113}, "structure": {"cell": {"a": 13.376, "b": 5.87, "c": 5.829}, "sites": [["Ba", "8g", 0.1449, 0.2356, 0.25], ["Nb", "4c", 0, 0.7291, 0.25], ["O", "4a", 0, 0, 0], ["O", "8g", 0.151, 0.7602, 0.25], ["N", "4b", 0, 0.5, 0]], "relaxed_in": "r²SCAN", "starting_structure": "a calculated one from the Open Quantum Materials Database"}, "ground_state": {"method": "r²SCAN", "program": "dft", "energy_above_hull_meV_per_atom": 0, "band_gap_eV": 0.98, "magnetic_order": "none"}, "notes_on_the_results": {"notes": ["With 2% less and more volume (steps of 0.02 in ln V), and the shape and atoms relaxed, the pressure changes by +2.41 and −2.11 GPa, which is a bulk modulus of 113 GPa. Each 1% of volume changes a by 0.38%, b by 0.33% and c by 0.29%.", "The r²SCAN gap changes by −12 meV when squeezed and by +15 meV when stretched, so dE/d ln V is 0.69 eV and dE/dP is −6.1 meV per GPa.", "The gap stays direct, so the least direct gap has nearly the same slope.", "A slope of under 1 eV in the volume is within the method's error, so even its sign is unsure.", "The remaining notes are on the crystal's structure and ground state.", "At its size, the gap in r²SCAN is typically 20 to 40% too narrow, by our tests, and can be under half the real one."]}, "run_times": {"this_property": ["r²SCAN relaxation in a fixed cell, 6 runs (14 atoms, 200 k-points): from 13 s (3 steps) to 20 s (5 steps) on 16 vCPUs (AMD EPYC), summing to 92 s.", "r²SCAN single point with band energies, 3 runs (14 atoms, 120 k-points, bands at 35 k-points): 18 to 20 s each on 4 vCPUs (AMD EPYC), summing to 56 s.", "Together these used 28 vCPU-minutes."]}}